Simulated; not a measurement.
{"formula": "Y2ScAlS6", "space_group": "R3", "property": "band gap", "method": {"name": "HSE06, without phonons or spin–orbit coupling, but for the values that name the coupling", "program": "dft", "known_error": "In our tests on 150 semiconductors to which it gave 1 to 4 eV, HSE06 missed the measured gap by 0.3 eV on average, and was up to about 1 eV too narrow in ionic ones."}, "notes": ["Coordinates of k are in the reciprocal axes of the conventional cell."], "values": {"band_gap_eV": 2.87, "gap_type": "indirect", "valence_top_at": "Γ", "conduction_bottom_at": "zone-boundary point k = (0, 0.5, 1)", "least_direct_gap_eV": 3.18, "least_direct_gap_at": "zone-boundary point k = (0, 0.5, 1)", "band_gap_with_spin_orbit_eV": 2.86}, "structure": {"cell": {"a": 6.606, "c": 17.335}, "sites": [["Y", "3a", 0, 0, 0], ["Y", "3a", 0, 0, 0.5003], ["Sc", "3a", 0, 0, 0.205], ["Al", "3a", 0, 0, 0.7044], ["S", "9b", 0.0498, 0.3355, 0.7756], ["S", "9b", 0.0605, 0.705, 0.2804]], "relaxed_in": "r²SCAN", "starting_structure": "a calculated one from the Alexandria database"}, "ground_state": {"method": "r²SCAN", "program": "dft", "energy_above_hull_meV_per_atom": 87, "band_gap_eV": 2.27, "magnetic_order": "none"}, "notes_on_the_results": {"notes": ["The gap with spin–orbit coupling is HSE06's, less the 0.01 eV that the coupling takes from the gap in r²SCAN on this structure."]}, "run_times": {"this_property": ["HSE06 single point with band energies (10 atoms, 50 k-points, bands at 2 k-points): 18 s on 16 vCPUs (AMD EPYC).", "r²SCAN+SOC single point with band energies (10 atoms, 50 k-points, with a search for the band edges over many further k-points): 18 s on 16 vCPUs (AMD EPYC).", "Together these used 9.6 vCPU-minutes.", "Of these, the runs added for a study of the band edges with spin–orbit coupling (methods run: r²SCAN+SOC) used 4.8 vCPU-minutes.", "A calculation may also rest on runs that weren't added for it."]}}